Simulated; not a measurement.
{"formula": "SrMn2P4", "space_group": "I4/mmm", "property": "magnetic ground state among collinear orders", "method": {"name": "r²SCAN", "program": "dft", "known_error": "On metals of V to Ni other than oxides and halides in our tests, it told rightly whether a magnet has a net moment or is an antiferromagnet in 82 of 96, made strong magnets' net moments 14% too large on average, and gave moments to 13 of 22 that have no magnetic order. Its competing phases and elements may have used any of our builds. Put on one zero, their energies agreed within 0.13 meV per atom in nine of ten, but about one magnetic run in fifty ended in another state."}, "notes": ["The moments are spins alone, and a site's is that within a sphere whose radius is about 0.4 of its atom's shortest bond.", "Plain r²SCAN's moments in the antiferromagnetic metals that we tested were about right where the measured ones are large, but 1 to 2 μB too high where those are about 2 μB or less. Plain r²SCAN also gives moments, small or large, to many metals that have no magnetic order."], "caution": "Some of these results are doubtful; see the notes after them.", "structure": {"cell": {"a": 6.795, "c": 5.455}, "sites": [["Sr", "2a", 0, 0, 0], ["Mn", "4d", 0, 0.5, 0.25], ["P", "8j", 0.2614, 0.5, 0]], "relaxed_in": "r²SCAN", "starting_structure": "a calculated one from the Alexandria database"}, "values": {"magnetic_order": "antiferromagnetic", "kind_of_order_is_decided_in_this_method": true, "net_moment_μB_per_formula_unit": 0.0, "site_moments_μB": {"Mn": [2.26, -2.26], "P": [0.1, -0.1, 0.0]}, "list_of_orders": [{"order": "spins opposed in all of the Mn–Mn pairs at 2.70 Å and none at 4.78 Å", "energy_meV_per_magnetic_atom": -23}, {"order": "the ground state's order (spins opposed in half of the Mn–Mn pairs at 2.70 Å and none at 4.78 Å)", "energy_meV_per_magnetic_atom": -22}, {"order": "parallel spins (1.6 μB on Mn)", "energy_meV_per_magnetic_atom": 0}, {"order": "spins opposed in all of the Mn–Mn pairs at 2.70 Å and half at 4.78 Å", "energy_meV_per_magnetic_atom": 11.1}]}, "ground_state": {"method": "r²SCAN", "program": "dft", "energy_above_hull_meV_per_atom": 154}, "notes_on_the_results": {"notes": ["By their coarse meshes of k-points, the list's energies can be several meV off.", "Spins are opposed in half of the Mn–Mn pairs at 2.73 Å. The spins form (001) layers 2.7 Å apart, two up and two down.", "This is the lowest state found from 17 collinear starts. The list's distances and energies, per Mn, are from rougher runs with fewer k-points, on the structure relaxed from parallel spins. With the two compared states relaxed and with the full k-points, this state lies 38 meV per Mn below parallel spins. The order that is lowest in the list ends 3.9 meV per Mn above this one. The list leaves out further states, from +17.3 up.", "In its magnetic order, a distortion shifts atoms by up to 0.01 Å, which is averaged out in the structure that is given."]}}